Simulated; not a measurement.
{"subject": "Diffusion of one Pd adatom on 4H-SiC(0001), with one H on each top Si atom", "series": ["Adatoms on 4H-SiC(0001), with one H on each top Si atom, in which the adatom changes"], "substrate": "The cell has C₄₈H₂₄Si₄₈ and one adatom, in 10.65 × 10.65 Å at 120°, and is 26.3 Å high. The slab was cut from the bulk crystal, with 4 bilayers and an H-capped back. The lowest bilayer and its H are held. Its lattice constants are r²SCAN+rVV10's. It ends on a hexagonally stacked bilayer, which is one of this polytype's two sorts of terrace. The clean slab was relaxed in each semilocal method, also from one random shake, which found nothing lower by over 0.02 eV.", "method": {"r²SCAN+rVV10": "Plane-wave PAW in the DFT code, with a cutoff of 510 eV (the middle of a smooth one), 2 × 2 k-points centred on Γ, Gaussian smearing of 0.01 eV extrapolated to zero, and a dipole correction. Spin is collinear, with a free moment. Each site and saddle is converged to 0.03 eV/Å on DFT's own forces, and each saddle's DFT curvature along its path is negative or nearly zero, unless a doubt says otherwise. Forces had an SCF tolerance of 1e-6 eV an atom, which is looser than the default. Each energy had the default, and the program's search for lower electronic states.", "rev-vdW-DF2": "Converged in the same way in the same cell, with a cutoff of 510 eV. Its points began at r²SCAN+rVV10's, and it had no search of its own for other sites or paths.", "PBEsol": "Converged in the same way in the same cell, with a cutoff of 510 eV. Its points began at r²SCAN+rVV10's, and it had no search of its own for other sites or paths.", "HSE06+D3(BJ)": "Single points on r²SCAN+rVV10's structures, at 510 eV, with the search for lower electronic states. D3 has its published weights, under which its coefficients can jump along a path, so the barriers are HSE06's without it. Only each route's highest saddle was repeated.", "search": "The learned potential PET-MAD-S v1.6.0, corrected to this case's 16 r²SCAN+rVV10 points, proposed the structures. From 6 unlike places it found 2 sites and traced 3 paths between sites. Exchange with the surface's atoms isn't covered. Every energy here is DFT's, but which sites a saddle joins, and the stability of each point in other directions, rest on that corrected potential. Two uncorrected potentials also relaxed starts on and between the surface's caps. DFT tried 3 proposals of theirs, which gave no site under the lowest until then. Routes that stop at a minimum beneath the surface weren't sought.", "left_out": "The energies have no zero-point or thermal part, and no spin–orbit coupling. The cell is neutral, and the surface has no defects but those named."}, "known_errors": ["Against 87 measured barriers on flat faces, mostly of metals, r²SCAN+rVV10's median error is 26% (0.08 eV), more often too high than too low, which misses our mark of 20%. Between cases that share an adatom or a substrate and differ by over 0.1 eV, it has the right order in 169 of 186 pairs, with a mean error of 47% of the mean difference. The measurements have errors too, and those of different laboratories sometimes differ severalfold. Only 9 of them aren't on metals (Ge(001), Si(001), TiO2(110), graphene), and there the median error is 31% (0.09 eV), or 26% in PBEsol.", "Against 26 measured adsorption energies of metal atoms, nearly all on metals, r²SCAN+rVV10's median error is 26% (0.53 eV; always guessing the measured median gives 15%), and it binds too strongly in 21. That misses our mark of 10%.", "A harder search from other starts, begun on another potential, was made for 19 random cases of this sort (4 slower ones, on the less symmetric faces above all, had not ended, and may do worse). It changed 1 of 18 barriers by over 0.03 eV (+0.12 eV), and 3 more had a value in only one of the searches. Rearranged structures are only met by chance, and it met one over 0.1 eV below the usual search's lowest in 4 of those cases. In one its lowest site was 0.1 eV (3%) lower.", "Thicker or wider slabs of this sort weren't tried with an adatom."], "meanings": "An adsorption energy is from the clean slab and the free atom, and is negative where the atom binds. A barrier for hopping is the highest saddle on the lowest route that was found from the adatom's lowest site to a copy of it, less that site's energy. A structure counts as rearranged, and not as a site, if an atom of the slab has left its place, or if the adatom lies over 2 Å below where it would touch the slab from above (by covalent radii). Hydrogen isn't counted in that height, and at a site the hydrogens may have turned, and one may have left its atom, by up to 4.2 Å.", "doubts": ["Some of these results are doubtful; see the notes after them."], "energies_eV": {"barrier for hopping, in the easiest direction": {"r²SCAN+rVV10": 0.195, "rev-vdW-DF2": 0.193, "PBEsol": 0.121, "HSE06": 0.181}, "adsorption energy": {"r²SCAN+rVV10": -2.728, "rev-vdW-DF2": -2.44, "PBEsol": -3.042, "HSE06+D3(BJ)": -2.43}}, "agreement_between_methods": ["The barrier for hopping spans 0.074 eV among these 4 methods, or 43% of their mean size.", "The adsorption energy spans 0.612 eV among these 4 methods, or 23% of their mean size.", "They agree on the sign of each energy that more than one of them gives."], "rates_per_second": {"about": "At 25, 100, 250 and 400 °C, for crossing one copy of that saddle from the site that its barrier counts from, by transition-state theory with no tunnelling or recrossing. Every method takes r²SCAN+rVV10's prefactors, which treat the adatom alone, on a held slab, as a quantum harmonic oscillator. The prefactors haven't been checked against measurements, and an error of 0.1 eV in a barrier changes a rate 49-fold at 25 °C and 5.6-fold at 400 °C.", "hopping, in the easiest direction": {"prefactor": "2.5e12, 2.5e12, 2.4e12, 2.4e12 (from vibrations of 1.7, 4.7 and 5.0 THz at the site, and 3.2 and 5.0 THz across the saddle)", "note": "The barrier is under 3 kT from 250 °C in PBEsol. The motion is then no longer by separate hops, and the rate is only a scale.", "r²SCAN+rVV10": "1.2e9, 5.7e9, 3.2e10, 8.5e10", "rev-vdW-DF2": "1.3e9, 6.1e9, 3.4e10, 8.7e10", "PBEsol": "2.2e10, 5.7e10, 1.7e11, 3.0e11", "HSE06": "2.2e9, 8.8e9, 4.4e10, 1.1e11", "fastest_over_slowest": "18, 10, 5.2, 3.6"}}, "routes_in_r²SCAN+rVV10": {"barrier for hopping, in the easiest direction": "Routes of this height span the whole plane. On the corrected potential one of them has 3 moves, of 1.8, 0.7 and 0.7 Å, and advances by (-2.7, 1.5) Å."}, "sites_and_saddles_in_r²SCAN+rVV10": {"lowest site": {"nearest_neighbours_A": "2 H at 1.74, 2 Si at 2.41", "height_over_the_clean_slab's_outermost_atom_A": 0.42, "most_displaced_atom_of_the_slab": "H, by 0.26 Å", "adatom's_Bader_charge_e": -0.14, "adatom's_Hirshfeld_moment_muB": 0.0, "highest_filled_and_lowest_empty_level_at_the_sampled_k_points_from_the_vacuum_eV": {"r²SCAN+rVV10": [-5.55, -3.12], "HSE06+D3(BJ)": [-6.07, -2.91]}, "atoms_around_the_adatom_A": "Pd 0.00 0.00 0.00; H -0.08 1.72 -0.25; H -0.09 -1.72 -0.25; Si -0.13 1.49 -1.89; Si -0.13 -1.49 -1.89; H 2.52 0.00 -0.40; C -1.08 0.00 -2.58; H -2.81 0.00 -0.44; Si 2.51 0.00 -1.90; C 1.63 1.54 -2.53; C 1.63 -1.54 -2.53; Si -2.83 0.00 -1.93; H 2.51 3.07 -0.41; H 2.51 -3.07 -0.41; C -1.03 3.05 -2.49; C -1.03 -3.05 -2.49; H -2.83 3.06 -0.41; H -2.83 -3.06 -0.41"}, "saddle of the hop": {"energy_over_the_lowest_site_eV": 0.195, "nearest_neighbours_A": "1 H at 1.69, 2 H at 2.01, 1 Si at 2.30", "height_over_the_clean_slab's_outermost_atom_A": 0.42, "most_displaced_atom_of_the_slab": "H, by 0.41 Å", "adatom's_Bader_charge_e": -0.16, "adatom's_Hirshfeld_moment_muB": 0.0, "highest_filled_and_lowest_empty_level_at_the_sampled_k_points_from_the_vacuum_eV": {"r²SCAN+rVV10": [-5.61, -3.2], "HSE06+D3(BJ)": [-6.16, -3.0]}, "adatom's_rough_share_of_the_motion_along_the_path": 0.82, "atoms_around_the_adatom_A": "Pd 0.00 0.00 0.00; H 0.84 1.45 -0.19; H -1.93 -0.40 -0.38; H 0.62 -1.88 -0.38; Si 0.66 1.15 -1.88; C -0.22 -0.39 -2.61; Si -1.97 -0.37 -1.93; Si 0.66 -1.89 -1.93; H -1.99 2.71 -0.41; H 3.35 -0.38 -0.41; C -0.21 2.70 -2.51; C 2.44 1.16 -2.51; Si -1.98 2.70 -1.89; Si 3.33 -0.37 -1.89; C -2.87 1.16 -2.51; C 2.45 -1.91 -2.51; H -1.99 -3.45 -0.41"}, "other site 1": {"energy_over_the_lowest_site_eV": 0.051, "nearest_neighbours_A": "3 H at 1.86, 1 Si at 2.52, 2 Si at 2.53", "height_over_the_clean_slab's_outermost_atom_A": 0.36, "most_displaced_atom_of_the_slab": "H, by 0.12 Å", "adatom's_Bader_charge_e": -0.1, "adatom's_Hirshfeld_moment_muB": 0.0, "highest_filled_and_lowest_empty_level_at_the_sampled_k_points_from_the_vacuum_eV": {"r²SCAN+rVV10": [-5.66, -3.14]}, "atoms_around_the_adatom_A": "Pd 0.00 0.00 0.00; H 1.84 0.00 -0.26; H -0.92 1.59 -0.26; H -0.92 -1.59 -0.26; Si 1.73 0.00 -1.84; Si -0.87 1.50 -1.84; Si -0.87 -1.50 -1.84; C 0.90 1.55 -2.49; C 0.90 -1.55 -2.49; C -1.80 0.00 -2.49; H 1.77 3.07 -0.37; H 1.77 -3.07 -0.37; H -3.55 0.00 -0.37; Si 1.78 3.08 -1.86; Si 1.78 -3.08 -1.86; Si -3.56 0.00 -1.86"}}, "clean_surface": {"band_edges_on_a_Γ_centred_3x3_mesh_from_the_vacuum_eV": {"r²SCAN+rVV10": [-6.13, -3.29], "HSE06+D3(BJ)": [-6.49, -3.07]}, "the_same_at_the_k_points_of_the_adatom's_runs,_which_can_miss_the_edges": {"r²SCAN+rVV10": [-6.13, -3.29], "HSE06+D3(BJ)": [-6.49, -3.07]}}, "free_atom": {"moment_muB": {"r²SCAN+rVV10": 0.0, "rev-vdW-DF2": 0.0, "PBEsol": 0.0, "HSE06+D3(BJ)": 0.0}}, "notes_on_the_results": {"doubts": ["Its lowest site leaves the surface's caps whole. One or two starts with the atom inside the surface's bonds to H gave no converged structure with such a bond open, which doesn't rule out a lower one."]}, "run_times": ["r²SCAN+rVV10 relaxation of a clean slab (120 atoms): 69 s on 16 vCPUs (AMD EPYC).", "search for sites and paths on the learned potential PET-MAD-S v1.6.0 (121 atoms): 207 s on 16 vCPUs (AMD EPYC).", "r²SCAN+rVV10 single points that steer the search in the DFT code, 7 runs (121 atoms): 11 to 24 s each on one H100.", "search for sites and paths on the learned potential PET-MAD-S v1.6.0, corrected to the DFT points so far, 4 runs (121 atoms): 136 to 180 s each on 16 vCPUs (AMD EPYC, Intel Xeon).", "r²SCAN+rVV10 points that settle a minimum, and its search for lower states, in the DFT code, 6 runs (121 atoms): 27 to 106 s each on one H100.", "r²SCAN+rVV10 points that settle a saddle, and its search for lower states, in the DFT code, 2 runs (121 atoms): 31 to 39 s each on one H100.", "search for sites between the caps, on the learned potential PET-MAD-S v1.6.0 (121 atoms): 111 s on 16 vCPUs (AMD EPYC).", "search for sites between the caps, on the learned potential PET-OMat-S v1.0.0 (121 atoms): 51 s on 16 vCPUs (AMD EPYC).", "r²SCAN+rVV10 single point of a clean slab, with the search for lower states, in the DFT code (120 atoms): 82 s on 16 vCPUs (AMD EPYC).", "r²SCAN+rVV10 states of a free atom in the DFT code (1 atoms): 108 s on 8 vCPUs (AMD EPYC).", "r²SCAN+rVV10 single point of a clean slab, for its band edges, in the DFT code (120 atoms): 12 s on one H200.", "rev-vdW-DF2 relaxation of a clean slab, 2 runs (120 atoms): 32 to 186 s each on 16 vCPUs (Intel Xeon, Intel Xeon 6975P-C).", "rev-vdW-DF2 points that settle a minimum, and its search for lower states, in the DFT code, 3 runs (121 atoms): 29 to 37 s each on one H100.", "PBEsol relaxation of a clean slab, 2 runs (120 atoms): 14 to 62 s each on 16 vCPUs (AMD EPYC, Intel Xeon 6975P-C).", "PBEsol points that settle a minimum, and its search for lower states, in the DFT code, 3 runs (121 atoms): 33 to 56 s each on one H100.", "r²SCAN+rVV10 single points for the adatom's vibrations in the DFT code, 2 runs (121 atoms): 17 to 20 s each on one H100.", "rev-vdW-DF2 single point of a clean slab, with the search for lower states, in the DFT code (120 atoms): 129 s on 16 vCPUs (Intel Xeon).", "rev-vdW-DF2 states of a free atom in the DFT code (1 atoms): 38 s on 8 vCPUs (AMD EPYC).", "rev-vdW-DF2 points that settle a saddle, and its search for lower states, in the DFT code, 2 runs (121 atoms): 40 to 50 s each on one H100.", "PBEsol single point of a clean slab, with the search for lower states, in the DFT code (120 atoms): 102 s on 16 vCPUs (Intel Xeon).", "PBEsol states of a free atom in the DFT code (1 atoms): 21 s on 8 vCPUs (AMD EPYC).", "PBEsol points that settle a saddle, and its search for lower states, in the DFT code, 2 runs (121 atoms): 33 to 52 s each on one H100.", "HSE06+D3(BJ) single point of a clean slab, with the search for lower states, in the DFT code (120 atoms): 382 s on 32 vCPUs (AMD EPYC).", "HSE06+D3(BJ) states of a free atom in the DFT code (1 atoms): 50 s on 8 vCPUs (Intel Xeon).", "HSE06+D3(BJ) single point of a clean slab, for its band edges, in the DFT code (120 atoms): 96 s on 32 vCPUs (AMD EPYC 9755).", "HSE06+D3(BJ) single points, with the search for lower states, in the DFT code (121 atoms): 43 s on one H100."]}